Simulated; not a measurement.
{"formula": "Ba2InNbO6", "space_group": "Fm-3m", "property": "core-level shift in X-ray photoemission", "of": {"line": "In 3d", "reference": "indium, in space group 139"}, "method": {"name": "r²SCAN without spin–orbit coupling, with a core electron taken out of one atom in a supercell of 40 atoms, and the valence electrons relaxed (ΔSCF). Our own script subtracts the reference crystal's result", "program": "VASP 6.6.1, with our DFT code and pydefect 0.10.1 for a charged supercell's images", "known_error": "In our tests on 16 lines of oxides with a gap, 11 shifts were 0.4 to 1.5 eV above the measured ones, by 1.1 on average, and the others, which were Ti's and those of the narrow-gap Bi₂O₂Se, were up to 0.8 below them."}, "notes": ["The hole leaves the supercell charged. The screening part includes a correction of +0.54 eV for its periodic images, with the electrons' permittivity of 4.5 that our DFT code gives in r²SCAN.", "Counted from the valence band's top, as the known error's measurements of such crystals are too, a shift tells as much of that top as of the atom's charge. Counted from the Fermi level, as most spectra are, the line would lie higher by up to that top's real distance from the conduction band. The top is r²SCAN's, whose error differs between kinds of state, so a small shift between two crystals with unlike tops may be the functional's.", "A positive shift is a higher binding energy than the reference's. The initial-state part is from the level's depth in the ground state, and the screening part is positive where the hole is screened less well than in the reference. Satellites, vibrations and surfaces are left out.", "The level's depth is from the crystal's own cell, and the screening part from two runs of the supercell with the same settings, with the hole and without. There the hole's atom is a species of its own, and the others may have softer PAW files.", "The reference was calculated at its measured structure.", "The remaining notes are on the crystal's structure and ground state.", "In a wide-gap oxide of Ti, V, Nb, Ta, Mo or W, the gap in r²SCAN is typically 0 to 15% below the measured edge of absorption, by our tests."], "values": {"binding_energy_from_the_valence_band_top_eV": 442.46, "binding_energy_shift_eV": -1.44, "initial_state_part_eV": -3.14, "screening_part_eV": 1.7, "counted_from": "the valence band's top", "reference_counted_from": "the Fermi level"}, "structure": {"cell": {"a": 8.307}, "sites": [["Ba", "8c", 0.25, 0.25, 0.25], ["In", "4a", 0, 0, 0], ["Nb", "4b", 0.5, 0.5, 0.5], ["O", "24e", 0.2603, 0, 0]], "relaxed_in": "r²SCAN", "starting_structure": "a calculated one from the Materials Project"}, "ground_state": {"method": "r²SCAN", "program": "our DFT code", "energy_above_hull_meV_per_atom": 0, "magnetic_order": "none"}, "run_times": {"this_property": ["Our DFT code, r²SCAN DFPT permittivity and Born charges with their ground state (10 atoms, 4×4×4 k-mesh, 4×4×4 k-mesh for the density and further k-points of its own for the field's response): 6 s on 4 vCPUs (AMD EPYC).", "pydefect, image-charge correction: 2 s on 4 vCPUs (Intel Xeon).", "Its runs, timed or not, include those on its reference."]}}